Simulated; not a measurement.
{"formula": "Rb2FeGaSe4", "space_group": "Fddd", "property": "electric field gradients and quadrupole couplings", "method": {"name": "r²SCAN+rVV10", "program": "dft", "known_error": "In our tests on 74 crystals, none a known magnet or with a U, 83 quadrupole couplings lay typically 10% from the measured ones, but small ones can be far off, and in four salts with nearly degenerate d orbitals Fe's Mössbauer splittings were mostly 1.6 to 3 times too large."}, "notes": ["The gradients are for atoms at rest. Vzz is the tensor's principal value of largest size. A coupling is the size of eQVzz/h, for the isotope's tabulated quadrupole moment Q (Stone, IAEA, INDC(NDS)-0833, 2021).", "The gradients are those of the magnetic state, whose order, uneven filling of the orbitals or slight distortion can give a site a gradient or an asymmetry that the structure's symmetry forbids. Where it makes a site's atoms differ, the largest is given. An NQR line leaves out the hyperfine field of that order, which would split it.", "The remaining notes are on the crystal's structure and ground state.", "Without a U, the gap in r²SCAN+rVV10 of a compound with moments on an open d shell can be several times too narrow.", "r²SCAN+rVV10 can choose the wrong magnetic order, or give one to a crystal that really has none."], "caution": "Some of these results are doubtful; see the notes after them.", "structure": {"origin_choice": 2, "cell": {"a": 5.93, "b": 13.592, "c": 24.113}, "sites": [["Rb", "16g", 0.125, 0.125, 0.3052], ["Fe", "8a", 0.125, 0.125, 0.125], ["Ga", "8b", 0.125, 0.125, 0.625], ["Se", "32h", 0.1238, 0.2761, 0.4303]], "relaxed_in": "r²SCAN+rVV10", "starting_structure": "a calculated one from the Alexandria database"}, "values": {"sites": {"Rb": {"Vzz_1e21_V_per_m2": 2.79, "asymmetry": 0.13, "isotope": "87Rb", "quadrupole_coupling_size_MHz": 9.0, "highest_NQR_line_MHz": 4.51}, "Fe": {"Vzz_1e21_V_per_m2": -0.86, "asymmetry": 0.9}, "Ga": {"Vzz_1e21_V_per_m2": -1.0, "asymmetry": 0.1, "Vzz_axis": "along a", "isotope": "69Ga", "quadrupole_coupling_size_MHz": 4.13, "highest_NQR_line_MHz": 2.07}, "Se": {"Vzz_1e21_V_per_m2": 17.7, "asymmetry": 0.76}}}, "ground_state": {"method": "r²SCAN+rVV10", "program": "dft", "energy_above_hull_meV_per_atom": 68, "magnetic_order": "antiferromagnetic"}, "notes_on_the_results": {"notes": ["By Löwdin's projections, Ga's p orbital along the axis of Vzz holds 0.65 electrons, and the two across it 0.62 each on average. These counts move charge from anions to cations, so they compare only between sites with like neighbours, and to about 0.03 electron. In our tests an imbalance of under 0.2 electron followed the gradient poorly.", "Where the asymmetry is near 1, Vzz's sign and axis say little.", "The remaining notes are on the crystal's structure and ground state.", "A non-collinear magnetic order, of which none was calculated, is likely to be lower.", "In its magnetic order, a distortion shifts atoms by up to 0.02 Å, which is averaged out in the structure that is given."]}, "run_times": {"this_property": ["r²SCAN+rVV10 single point with electric field gradients (32 atoms, 48 k-points, spin-polarised): 53 s on 16 vCPUs (AMD EPYC).", "r²SCAN+rVV10 single point (32 atoms, 48 k-points, spin-polarised): 76 s on 16 vCPUs (AMD EPYC).", "Together these used 34 vCPU-minutes."]}}